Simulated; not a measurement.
{"step": "cyclo[C(CHCH)CHCHCHCH]* + O* → cyclo[C(CHC)CHCHCHCH]* + OH*", "face": "Rh(111)", "about": "Part of a network of reactions for the thermal atomic layer deposition of Rh on itself. The slab was cut from the crystal at rev-vdW-DF2's lattice (a = 3.811 Å), and is 6.6 Å thick, with its lowest 50% of atoms held. In rev-vdW-DF2's tests of this slab with Cl, CO and an adatom, a finer k-mesh than the energies' moved an energy of adsorption by up to 0.01 eV (0.6%), a wider cell (where the site was the same) by 0.04 eV (2.1%), and more held layers by 0.06 eV (3.0%), where the percentages are of those energies' mean size. The clean slab has no moment in rev-vdW-DF2, but r²SCAN+rVV10 has a magnetic state that is 3 meV an atom lower, which isn't used.", "method": "Plane-wave PAW DFT in our DFT code. rev-vdW-DF2 made the structures and vibrations, from starts that learned potentials proposed, and r²SCAN+rVV10, optB88-vdW and RPBE are single points on those structures. optB88-vdW is close kin to rev-vdW-DF2, so their agreement shows little, and RPBE has no dispersion, so it binds large fragments too weakly. A star marks what is adsorbed. Each fragment is alone in its cell on a clean face, where a film that grows is crowded and rough. Energies are electronic, with no zero-point energy unless they say so. The slab is Rh64, with its lowest 32 atoms held, in a cell of 1.01 nm² by 22.5 Å, with a dipole correction. Its k-mesh is 2×2 shifted for structures and 3×3 shifted for energies, which are extrapolated from a Gaussian smearing of 0.2 eV. Each energy had a search for lower electronic states. rev-vdW-DF2's also tested for a magnet, and the other methods have spin only where it found one. Wavenumbers are with the slab held still, so by the reduced mass the stretch of a bond to one of its atoms is too low, by up to about half where that atom is much the lighter. Reactants and products are each at their lowest found, and apart, from runs that aren't among those timed here. Atoms count as bonded within 1.22 times the sum of their covalent radii plus 0.1 Å, and hollows of different stacking aren't told apart.", "search": "The learned potential PET-MAD began 18 scans and 40 guesses with the bonds half made, and refined the lowest, which it also tried at 24 other places. Another learned potential climbed from 32 copies of the lowest tops. DFT tried 1 of the lowest paths, and a lower one may exist. Moves between sites and conformers are taken to be faster than the step. One calculator jumped between all these structures, which is the likely cause of any warning on its trajectory's energy.", "known_errors": ["Against 15 barriers of small molecules on Ru, Rh, Ir and NiAl, derived from measurements (three are those of functionals that match molecular beams, one of them RPBE), the mean absolute error was 0.41 eV (46% of the mean size) in rev-vdW-DF2, 0.50 (55%) in r²SCAN+rVV10, 0.35 (39%) in optB88-vdW and 0.16 (18%) in RPBE. On average rev-vdW-DF2 put the 7 from the gas 0.56 eV (77%) too low, the 5 splittings on the surface 0.29 eV (31%) too low and the 3 recombinations 0.28 eV (22%) too high. In rev-vdW-DF2, 29 differences between them of over 0.2 eV (0.87 on average) were 58% off, and 86% had the right sign. So rev-vdW-DF2 missed our pass mark (0.2 eV and 25%, with differences under 50% off and 85% right in sign). RPBE met it. Trends between faces are barely tested. No measured case had a halogen, a precursor or a large ligand, or was on Mo or a silicide.", "A random 162 steps were searched again on PET-MAD alone, about three times as hard and from another seed. In rev-vdW-DF2 its top was over 0.1 eV lower (about 14% of a typical barrier) in 24, and that much higher in 11. Only 10 of the lower ones were converged saddles that lead to the products, and those were at most 0.5 eV lower.", "As a test of the program alone, VASP made r²SCAN+rVV10 single points on the same structures for 1099 steps of smaller fragments without spin. Its barriers differed from our DFT code's by a mean 0.004 eV (0.6% of their mean size), and by at most 0.03."], "outcome": "The top is a saddle that was converged on DFT's forces, with a negative curvature along its mode. DFT relaxations from its two sides gave the structures before and after it. Those could stop at 0.05 eV/Å, so either may be a shelf and no true minimum.", "top_above_the_reactants_eV": {"rev-vdW-DF2": 1.32, "r²SCAN+rVV10": 1.4, "optB88-vdW": 1.37, "RPBE": 1.38, "range": "0.08 eV, 6% of their mean size (0.08 eV without RPBE)"}, "reaction_energy_eV": {"rev-vdW-DF2": 0.29, "r²SCAN+rVV10": 0.24, "optB88-vdW": 0.31, "RPBE": 0.32, "range": "0.08 eV, 28% of their mean size (0.07 eV without RPBE)", "signs": "agree"}, "rates": {"about": "By transition-state theory, at kT/h over the highest in free energy of the top and the two sides, with no tunnelling, diffusion or count of equivalent paths. Where two fragments meet, a constant is per site, and is to be multiplied by both coverages. The adsorbate's atoms vibrate harmonically on a rigid slab, with imaginary modes and those under 50 cm⁻¹ raised to that, which understates the entropy of what is loosely bound.", "°C": [200, 300, 400], "forward": {"rev-vdW-DF2_zero_point_change_to_the_top_eV": -0.16, "rev-vdW-DF2_prefactor_over_the_top_at_300_°C_per_s": "1.4e+13", "log10_rate_constant_per_s": {"rev-vdW-DF2": [0.7, 3.0, 4.5], "r²SCAN+rVV10": [-0.2, 2.2, 3.9], "optB88-vdW": [0.1, 2.5, 4.1], "RPBE": [0.1, 2.4, 4.1], "range": [0.9, 0.8, 0.6], "range_without_RPBE": [0.9, 0.8, 0.6]}}, "backward": {"rev-vdW-DF2_zero_point_change_to_the_top_eV": -0.14, "rev-vdW-DF2_prefactor_over_the_top_at_300_°C_per_s": "5.0e+12", "log10_rate_constant_per_s": {"rev-vdW-DF2": [3.2, 4.8, 6.0], "r²SCAN+rVV10": [1.8, 3.7, 5.0], "optB88-vdW": [2.8, 4.6, 5.8], "RPBE": [2.9, 4.6, 5.8], "range": [1.4, 1.1, 1.0], "range_without_RPBE": [1.4, 1.1, 1.0]}}}, "in_rev-vdW-DF2": {"apart": {"cyclo[C(CHCH)CHCHCHCH]*": "C to 2 Rh; C to 1 Rh (×6)", "O*": "O to 3 Rh", "cyclo[C(CHC)CHCHCHCH]*": "C to 3 Rh; C to 1 Rh (×6)", "OH*": "O to 3 Rh"}, "along_the_path": {"before": {"eV_against_the_top_on_the_structures_mesh": -1.28, "parting_C1–H2_Å": 1.1, "forming_H2–O14_Å": 2.34, "bonded": "C to 2 Rh; C to 1 Rh (×6); O to 3 Rh"}, "top": {"eV_against_the_top_on_the_structures_mesh": 0.0, "parting_C1–H2_Å": 1.43, "forming_H2–O14_Å": 1.27, "bonded": "C to 3 Rh; C to 1 Rh (×6); O to 2 Rh"}, "after": {"eV_against_the_top_on_the_structures_mesh": -0.78, "parting_C1–H2_Å": 2.42, "forming_H2–O14_Å": 0.98, "bonded": "C to 3 Rh; C to 1 Rh (×6); O to 2 Rh"}}, "at_the_top": {"bonds_to_the_slab_Å": {"C1–Rh(s)": [1.97, 2.21, 2.25], "C3–Rh(s)": [2.13], "C5–Rh(s)": [2.4], "C6–Rh(s)": [2.12], "C8–Rh(s)": [2.25], "C10–Rh(s)": [2.25], "C12–Rh(s)": [2.12], "O14–Rh(s)": [2.02, 2.12]}, "own_bonds_Å": {"C1–C3": 1.44, "C3–C5": 1.47, "C5–C6": 1.48, "C6–C8": 1.47, "C8–C10": 1.43, "C5–C12": 1.45, "C10–C12": 1.48}, "bader_charge_e": -1.0, "bader_charges_e": {"C1": -0.43, "C3": -0.07, "C5": -0.06, "C6": -0.09, "C8": -0.09, "C10": -0.09, "C12": -0.08, "O14": -0.87}, "work_function_eV": {"clean": 5.43, "with_it": 4.56}, "d_band_centre_of_the_bonded_atoms_when_clean_eV": -1.77, "largest_move_of_a_slab_atom_Å": 0.23, "wavenumbers_cm-1": "1700i 93 134 178 245 302 312 332 354 370 446 465 492 525 580 606 670 753 759 777 803 820 872 879 939 950 960 1035 1094 1121 1172 1236 1270 1297 1315 1337 1365 3004 3048 3074 3088 3100", "structure_Å": "C1 0.00 0.00 1.50; H2 0.71 -1.17 1.89; C3 -1.07 0.75 2.10; H4 -1.79 0.23 2.76; C5 -1.16 2.22 2.08; C6 -2.44 2.96 2.12; H7 -3.31 2.53 2.62; C8 -2.11 4.39 2.24; H9 -2.80 5.13 2.65; C10 -0.69 4.53 2.23; H11 -0.15 5.38 2.66; C12 -0.08 3.19 2.12; H13 0.91 2.96 2.51; O14 1.27 -2.25 1.55; Rh(s) -0.22 -1.78 0.12; Rh(s) -1.56 0.55 0.04; Rh(s) 1.23 0.58 0.07; Rh(s) -0.11 2.89 0.02; Rh(s) -2.90 2.88 0.05; Rh(s) -1.47 5.17 0.22; Rh(s) 2.57 -1.79 0.09"}}, "run_times": ["a search for a fragment's poses with the learned potential PET-MAD (77 atoms): 445 s on 16 vCPUs (AMD EPYC).", "a search for a step's saddles with the learned potential PET-MAD (78 atoms): 2,186 s on 16 vCPUs (AMD EPYC).", "rev-vdW-DF2 search for a saddle and its ends in our DFT code, with the learned potential PET-MAD choosing the steps (78 atoms): 434 s on 16 vCPUs (Intel Xeon).", "rev-vdW-DF2 relaxation of a slab in our DFT code (64 atoms): 27 s on 16 vCPUs (AMD EPYC).", "rev-vdW-DF2 single point on a slab in our DFT code, with a search for lower electronic states, 3 runs (64 to 78 atoms): 21 to 281 s each on 16 vCPUs (AMD EPYC).", "r²SCAN+rVV10 single point on a slab in our DFT code, with a search for lower electronic states, 2 runs (64 to 78 atoms): 103 to 312 s each on 16 vCPUs (AMD EPYC).", "optB88-vdW single point on a slab in our DFT code, with a search for lower electronic states, 2 runs (64 to 78 atoms): 43 to 142 s each on 16 vCPUs (AMD EPYC, Intel Xeon).", "RPBE single point on a slab in our DFT code, with a search for lower electronic states, 2 runs (64 to 78 atoms): 26 to 108 s each on 16 vCPUs (AMD EPYC, Intel Xeon).", "searches for saddles and their ends with a learned potential, and not DFT (78 atoms): 13 s on one shared H100.", "rev-vdW-DF2 force constants of an adsorbate by finite differences in our DFT code, 3 runs (78 atoms): 338 to 417 s each on 16 vCPUs (AMD EPYC)."]}